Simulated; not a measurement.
{"series": "A vacancy of O (4-fold in the interior), in a stack of monoclinic ZrO₂(010) between TiN(001) electrodes, by its depth", "what_changes": "its depth", "about": "These values are gathered from the members' own records, and the series may have further members that aren't given here. A pair of members is compared in the methods that have both. The methods disagree on it if two put it in opposite orders, each by more than any stated margin, and it's otherwise too close to tell if one is within that margin. Signs are counted likewise. A percentage is null where the mean size is within the margin. Agreement between methods doesn't show that they're right.", "quantities": [{"quantity": "the formation energy at the electrode's Fermi level, with atoms from their elements, in eV", "methods_and_checks": ["Plane-wave PAW DFT, with waves that fade out about a cutoff of 510 eV and end at 561, a shifted 2×2×1 k-mesh and 0.2 eV of Gaussian smearing, extrapolated to none. The meta-GGA r²SCAN relaxed all the atoms, and so did the screened hybrid HSE06 for a defect that was put over 3.5 Å into the oxide. The other values, with the meta-GGA LAK's and the GGA PBEsol's, are single points on r²SCAN's structures. Each functional's last run had a search for lower electronic states, and a free spin unless a note says otherwise. A hybrid gives the oxide the widest gap of these, and is the least suited to the metal. Against 10 measured barriers for electrons, in stacks with stoichiometric interfaces, HSE06 was 1.34 eV off on average (42% of their size), mostly too low. That failed our check, as it did no better between like cases than predicting no change. Against 8 measured barriers for electrons, in stacks with oxidised interfaces, HSE06 was 0.80 eV off on average (25% of their size), mostly too low. That failed our check, as it did no better between like cases than predicting no change. A defect's shift of the barrier had the measured sign in 9 of 9 cases in HSE06, as a median over sites, though 7 of those medians were under 0.1 eV. No formation energy or size of a shift was checked. The cell is neutral, so any charge on the defect comes from the electrodes, whose Fermi level sets it. Every value is for this cell's 9.2 × 10¹³ defects per cm², with no correction to a lone defect. Inside the oxide that density favours smaller charges, lowers a positive defect's levels and raises a negative one's. No value has vibrations or temperature. The electrode has drawn O outwards, so that the oxide's outer layers are rebuilt and have O vacancies of their own. This stack's scavenging energies on an inner site of N are for the electrode's middle plane. "], "members": [{"member": "2.0 Å from the electrode's outer plane at interface 1, where O124 had two Zr and one Ti", "note": "In PBEsol the oxide's inner atoms hold a little charge at the Fermi level, in the tails of the electrode's states or in states of their own.", "HSE06": 5.93, "LAK": 5.99, "r²SCAN": 6.11, "PBEsol": 5.85}, {"member": "2.0 Å from the electrode's outer plane at interface 2, where O269 had two Zr and one Ti", "note": "In r²SCAN the bonding also changed over 5 Å from the defect (N4–Zr276 and Zr276–O285), which is particular to this model, and the bands' shifts include that dipole. In PBEsol the oxide's inner atoms hold a little charge at the Fermi level, in the tails of the electrode's states or in states of their own.", "HSE06": 5.55, "LAK": 5.16, "r²SCAN": 5.46, "PBEsol": 5.28}], "agreement": {"margin": 0.05, "all methods": {"on_each_member's_sign": {"agree": 2, "disagree": 0}, "on_each_pair's_order": {"agree": 1, "disagree": 0}}, "LAK against HSE06": {"on_each_member's_sign": {"agree": 2, "disagree": 0}, "on_each_pair's_order": {"agree": 1, "disagree": 0}, "mean_difference": -0.165, "mean_absolute_difference_as_percent_of_the_mean_size": 3.9, "mean_absolute_difference_in_changes_between_members_as_percent_of_their_mean_size": 118.4}, "r²SCAN against HSE06": {"on_each_member's_sign": {"agree": 2, "disagree": 0}, "on_each_pair's_order": {"agree": 1, "disagree": 0}, "mean_difference": 0.045, "mean_absolute_difference_as_percent_of_the_mean_size": 2.4, "mean_absolute_difference_in_changes_between_members_as_percent_of_their_mean_size": 71.1}, "PBEsol against HSE06": {"on_each_member's_sign": {"agree": 2, "disagree": 0}, "on_each_pair's_order": {"agree": 1, "disagree": 0}, "mean_difference": -0.175, "mean_absolute_difference_as_percent_of_the_mean_size": 3.0, "mean_absolute_difference_in_changes_between_members_as_percent_of_their_mean_size": 50.0}}}, {"quantity": "the shift of the electron barrier at the nearer interface, in eV", "methods_and_checks": ["Plane-wave PAW DFT, with waves that fade out about a cutoff of 510 eV and end at 561, a shifted 2×2×1 k-mesh and 0.2 eV of Gaussian smearing, extrapolated to none. The meta-GGA r²SCAN relaxed all the atoms, and so did the screened hybrid HSE06 for a defect that was put over 3.5 Å into the oxide. The other values, with the meta-GGA LAK's and the GGA PBEsol's, are single points on r²SCAN's structures. Each functional's last run had a search for lower electronic states, and a free spin unless a note says otherwise. A hybrid gives the oxide the widest gap of these, and is the least suited to the metal. Against 10 measured barriers for electrons, in stacks with stoichiometric interfaces, HSE06 was 1.34 eV off on average (42% of their size), mostly too low. That failed our check, as it did no better between like cases than predicting no change. Against 8 measured barriers for electrons, in stacks with oxidised interfaces, HSE06 was 0.80 eV off on average (25% of their size), mostly too low. That failed our check, as it did no better between like cases than predicting no change. A defect's shift of the barrier had the measured sign in 9 of 9 cases in HSE06, as a median over sites, though 7 of those medians were under 0.1 eV. No formation energy or size of a shift was checked. The cell is neutral, so any charge on the defect comes from the electrodes, whose Fermi level sets it. Every value is for this cell's 9.2 × 10¹³ defects per cm², with no correction to a lone defect. Inside the oxide that density favours smaller charges, lowers a positive defect's levels and raises a negative one's. No value has vibrations or temperature. The electrode has drawn O outwards, so that the oxide's outer layers are rebuilt and have O vacancies of their own. This stack's scavenging energies on an inner site of N are for the electrode's middle plane. "], "members": [{"member": "2.0 Å from the electrode's outer plane at interface 1, where O124 had two Zr and one Ti", "note": "In PBEsol the oxide's inner atoms hold a little charge at the Fermi level, in the tails of the electrode's states or in states of their own.", "HSE06": -0.07, "LAK": -0.05, "r²SCAN": -0.06, "PBEsol": -0.05}, {"member": "2.0 Å from the electrode's outer plane at interface 2, where O269 had two Zr and one Ti", "note": "In r²SCAN the bonding also changed over 5 Å from the defect (N4–Zr276 and Zr276–O285), which is particular to this model, and the bands' shifts include that dipole. In PBEsol the oxide's inner atoms hold a little charge at the Fermi level, in the tails of the electrode's states or in states of their own.", "HSE06": 0.13, "LAK": 0.12, "r²SCAN": 0.1, "PBEsol": 0.08}], "agreement": {"margin": 0.02, "all methods": {"on_each_member's_sign": {"agree": 2, "disagree": 0}, "on_each_pair's_order": {"agree": 1, "disagree": 0}}, "LAK against HSE06": {"on_each_member's_sign": {"agree": 2, "disagree": 0}, "on_each_pair's_order": {"agree": 1, "disagree": 0}, "mean_difference": 0.005, "mean_absolute_difference_as_percent_of_the_mean_size": 15.0, "mean_absolute_difference_in_changes_between_members_as_percent_of_their_mean_size": 15.0}, "r²SCAN against HSE06": {"on_each_member's_sign": {"agree": 2, "disagree": 0}, "on_each_pair's_order": {"agree": 1, "disagree": 0}, "mean_difference": -0.01, "mean_absolute_difference_as_percent_of_the_mean_size": 20.0, "mean_absolute_difference_in_changes_between_members_as_percent_of_their_mean_size": 20.0}, "PBEsol against HSE06": {"on_each_member's_sign": {"agree": 2, "disagree": 0}, "on_each_pair's_order": {"agree": 1, "disagree": 0}, "mean_difference": -0.015, "mean_absolute_difference_as_percent_of_the_mean_size": 35.0, "mean_absolute_difference_in_changes_between_members_as_percent_of_their_mean_size": 35.0}}}]}